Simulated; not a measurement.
{"formula": "Cu2MgSnTe4", "space_group": "I-4", "property": "point defect", "of": {"defect": "Mg on Sn's site"}, "method": {"name": "HSE06 supercell at one k-point, with the atoms held where r²SCAN+rVV10 left them after a search in PBEsol, and corrected for its size", "program": "VASP 6.6.1, with our DFT code for the band gap and the permittivities, our DFT code for the step to the valence-band top, and pydefect 0.10.1 for the correction", "known_error": "This sort of defect wasn't checked systematically, but donors' levels deeper than 0.1 eV were 0.3 eV from measured ones on average, and anion vacancies' 0.5 eV. Any check of this hybrid's levels against measurement, here or in the notes, used r²SCAN's step from the supercell's highest filled level to the valence-band top. None was repeated with the hybrid's own step, which is used here. That step is calculated in our DFT code, and is taken to be the same in VASP."}, "notes": ["Charges from 0 to −2 were calculated, in a supercell of 48 atoms whose images lie 11.6 Å apart. There, at one mean-value k-point, away from Γ, VASP relaxed eight defect structures with PBEsol, and then, with r²SCAN+rVV10, the best at each charge that the defect held. A relaxation stops, often at its first step in the second functional, once it is predicted to gain under 4 meV more in the first or 8 meV in the second, and that gain is counted. One that runs out of steps may have up to 50 meV left. The size correction (after Kumagai and Oba) uses a static permittivity of 11.8 to 12.0 by axis, from our DFT code's perturbation theory with r²SCAN. That functional gives this crystal a direct gap of only 0.30 eV, so the permittivity is a rough one, from a coarse k-mesh that avoids the points of high symmetry.", "Only the nearest neighbours are listed, so longer bonds may be left out.", "The remaining notes are on the crystal's structure and ground state.", "The ground state's two gaps alone don't show whether spin–orbit coupling has inverted the bands.", "r²SCAN+rVV10 puts Cu's and Ag's filled d levels too high, so such a compound's gap is typically 0.6 to 1.1 eV too narrow, and can close.", "With spin–orbit coupling a gap in r²SCAN+rVV10 is usually too narrow, unless the bands are inverted, so it needn't be nearer the real one than the gap without."], "caution": "Some of these results are doubtful; see the notes after them.", "values": {"host_band_gap_eV": 0.71, "stable_charges": [0, -1, -2], "further_charges_may_be_stable": true, "transition_levels": [{"charges": "0/-1", "above_valence_band_eV": null, "below_conduction_band_eV": null}, {"charges": "-1/-2", "above_valence_band_eV": null, "below_conduction_band_eV": null}]}, "structure": {"cell": {"a": 6.178, "c": 12.358}, "sites": [["Cu", "2a", 0, 0, 0], ["Cu", "2c", 0, 0.5, 0.25], ["Mg", "2b", 0, 0, 0.5], ["Sn", "2d", 0, 0.5, 0.75], ["Te", "8g", 0.2196, 0.2509, 0.1233]], "relaxed_in": "r²SCAN+rVV10", "starting_structure": "a calculated one from the Open Quantum Materials Database"}, "ground_state": {"method": "r²SCAN+rVV10", "program": "our DFT code", "energy_above_hull_meV_per_atom": 30, "magnetic_order": "none"}, "notes_on_the_results": {"notes": ["VASP then ran HSE06 on three of the defect's structures and on the perfect cell, with the atoms held. Those are the states that were stable in r²SCAN or might become so, and the hybrid hasn't tested any other charge. The valence-band top is the perfect cell's highest level, moved by HSE06's own step from its k-point to the true top, and the gap of 0.7 eV is HSE06's by our DFT code. These values leave out spin–orbit coupling, which narrows the ground state's gap by 0.15 eV. The step from the perfect cell's highest filled level to the valence-band top is 0.36 eV, by two HSE06 runs in our DFT code on r²SCAN+rVV10's structures: the perfect supercell at its one k-point, and the crystal's own cell on a k-mesh. Having only one k-point shifts that level, usually downwards through the exact exchange, and counting the step from it cancels that error.", "A carrier is widely spread in the hybrid. In so small a cell its exchange with itself and the size correction then make its level too deep, so that isn't settled. In our tests such acceptors came out 0.15 to 0.35 eV deeper than measured.", "As the Fermi level rises through the gap, the defect's charge goes from 0 to −1, then −2. (0/−1) isn't settled: at a charge of 0, a further hole may well be held like the one before it, but this method can't show by how much. (−1/−2) isn't settled, and came out 0.29 eV above the valence-band top and 0.42 eV below the conduction-band bottom. It isn't known whether the defect can turn positive.", "Counting from the valence-band top, the study from r²SCAN+rVV10's energies, in the same gap, has (0/−1) not settled; (−1/−2) at 0.19 eV.", "At a charge of −2, it has 4 Te at 2.76 Å, where Sn had 4 Te at 2.80 Å. At a charge of −1, with one unpaired electron, it has 4 Te at 2.77 Å, where Sn had 4 Te at 2.80 Å.", "At a charge of −1 a carrier has a wide orbital, which in so small a cell gains up to 0.09 eV too much by exchange with itself, so it may be bound that much less.", "These further numbers aren't settled. By HSE06's own states, at 0, −1 and −2, (0/−1) lies 0.06 eV inside the valence band. The energy of so spread a hole depends on the cell. At its one k-point, the perfect crystal's highest filled level lies 0.36 eV below the valence-band top, and the hole gains up to 0.09 eV by exchange with itself."]}, "run_times": {"this_property": ["Our DFT code, r²SCAN single point, 2 runs (8 atoms): 8 s (36 k-points) and 13 s (144 k-points) on 4 vCPUs (AMD EPYC).", "Our DFT code, r²SCAN single point with band energies, 3 runs (8 atoms, 5×5×5 k-mesh): from 11 s (bands at 3 k-points) to 29 s (bands at 80 k-points) on 4 vCPUs (AMD EPYC), summing to 53 s.", "Our DFT code, HSE06 single point with band energies, 2 runs (8 atoms, 75 k-points): 70 s (bands at 3 k-points) and 91 s (bands at 2 k-points) on 16 vCPUs.", "Our DFT code, HSE06 single point (8 atoms, 75 k-points): 54 s on 16 vCPUs (Intel Xeon).", "Our DFT code, r²SCAN single point with band energies (8 atoms, 75 k-points, bands at 4 k-points): 14 s on 4 vCPUs (Intel Xeon).", "Our DFT code, r²SCAN DFPT permittivity and Born charges with their ground state (8 atoms, 32 k-points): 14 min on 4 vCPUs (Intel Xeon).", "Our DFT code, r²SCAN DFPT Γ-point phonons with their ground state (8 atoms, 32 k-points): 14 min on 16 vCPUs (Intel Xeon).", "pydefect, finite-size charge corrections, 9 runs: 2 to 3 s each on 4 vCPUs, summing to 20 s.", "Our DFT code, HSE06 single point of the perfect supercell for the step to the valence-band top (48 atoms, 1 k-point): 11 s on 16 vCPUs (Intel Xeon).", "Our DFT code, HSE06 single point with band edges for the step to the valence-band top (8 atoms, 100 k-points): 23 s on 16 vCPUs (Intel Xeon).", "Its runs, timed or not, include those on the perfect crystal, and the semilocal search for the defect's structures."]}}